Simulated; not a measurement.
{"material": "amorphous SiO₂/largely crystalline HfO₂ with an oxide layer of 50% Lu and 50% Pa", "family": "dipole layers between amorphous silica and largely crystalline hafnia", "design": {"dopant": "Lu", "codopant": "Pa", "share": 50}, "added_cations_1e14_per_cm2": {"Lu": 3.63, "Pa": 3.63}, "method": "Learned potentials made this structure. NEP89 quenched the two films, and PET-MAD relaxed them, and then, with every mass set to 25 u, melted the middle of the stack at 5000 K, held it at 3200 K for 4.5 ps, cooled it to 1400 K in 9 ps and then to 100 K, and relaxed it. r²SCAN at 500 eV (PAW, Γ point, dipole correction) then relaxed it for up to 12 steps, towards 0.12 eV/Å. Atoms tagged 0 stayed where the potentials put them, and those tagged 2 moved as one body. The undoped stacks' and crystalline oxides' values were calculated beforehand in the DFT code, with the same PAW files. A threshold shift is the vacuum step of a blank, which is the same stack with a layer of HfO₂, less this stack's.", "check_against_measurements": "This method missed its check: for six elements, differences between mean shifts were 0.32 V off, where 0.25 was allowed and predicting no change gives 0.44. That supports a large change's direction, and not its size. The other quantities are unchecked. No measured shift was compared for Lu. No measured shift was compared for Pa.", "limits": "There is no silicon channel, gate metal or fixed charge, and the layer was put at the interface by hand. The potentials have no explicit long-range electrostatics. PET-MAD's energies favour large dipoles more than r²SCAN's do, so it probably exaggerates differences between layers. The slab's free faces can set its gap. The melt's height is fixed by an assumed volume for each oxide, which the added thickness mostly repeats.", "note": "This is one small glass. Its step scatters from glass to glass by 0.6 to 1.2 V, depending on the layer, so only the mean of many is a prediction. A state's shares are as the DFT code divides it among the atoms, and another division would give other shares.", "zero_of_the_shifts": "The blank only adds HfO₂ to HfO₂, which should shift nothing, yet its vacuum step lies 0.26 ± 0.05 V from that of the stack with no layer, for an unknown cause. So the zero of these shifts is unsure by about that much, and those from the blank were mostly more negative than the measured ones.", "threshold_shift_of_all_cells_V": {"mean": 0.011, "standard_error": 0.061, "cells": 128, "mean_from_the_stack_with_no_layer": 0.276}, "r2SCAN": {"vacuum_step_hafnia_less_silica_eV": -1.386, "slab_gap_eV": 3.096, "highest_filled_state_shares": {"O": 0.85, "Si": 0.01, "Hf": 0.01, "Lu": 0.05, "Pa": 0.09}, "lowest_empty_state_shares": {"O": 0.11, "Si": 0.0, "Hf": 0.01, "Lu": 0.0, "Pa": 0.89}, "threshold_shift_V": 0.418, "largest_force_left_eV_per_angstrom": 1.074, "dopants": {"Lu": {"effective_coordination_number": 4.8, "oxygen_bond_angstrom": 2.19, "share_of_its_oxygens_on_Si": 0.28, "share_of_its_oxygens_on_Hf": 0.39}, "Pa": {"effective_coordination_number": 5.39, "oxygen_bond_angstrom": 2.183, "share_of_its_oxygens_on_Si": 0.11, "share_of_its_oxygens_on_Hf": 0.5}}, "Si_O_Si_bridges": 44, "oxygens_on_one_Si": 8, "O_O_bonds": 0}, "structure_from_the_learned_potentials": {"cell_angstrom": [10.5, 10.5, 30.0], "elements": "O O O Si O O Si O O Si Si Si O O Si Si O Si O Si O Si Si Si O O Si O Si O O O Si Si O O Si O O Si O O Si O O O O O O O O O O Si O Si Si O O Si O O O O O O O O Si O O O O Hf Hf O O O O O O O O Hf Hf O O Hf O O O Hf O O O O Hf Hf O O O O Hf O Hf O O O Hf O Hf Hf O O O O O Hf Hf Hf O O O Hf Hf O O Hf O Hf O O O Hf O Hf O O O O Hf O Hf O O Lu O O Lu O O Lu O O O Pa Pa Pa O Pa O O O Lu O O O O", "tags": "011011110011110001000010000011011101011110111101000011001110011110001010212112212221211212111111112222111222212212111221122122111222221121122211111111111111111111111111", "positions_angstrom": [[9.99, 1.163, 5.681], [2.072, 8.716, 14.295], [4.683, 8.113, 13.969], [6.334, 0.602, 7.471], [10.359, 8.158, 9.654], [9.146, 6.917, 11.523], [6.831, 2.858, 11.574], [2.561, 0.917, 11.601], [8.33, 4.993, 8.174], [7.31, 4.896, 9.438], [0.142, 1.493, 9.488], [4.275, 8.926, 9.991], [7.797, 9.107, 10.783], [0.558, 2.403, 10.803], [10.016, 8.405, 8.062], [2.273, 7.023, 7.291], [2.165, 5.665, 6.393], [7.693, 7.499, 11.164], [5.89, 4.426, 8.757], [10.462, 2.546, 6.47], [2.137, 4.033, 8.462], [7.879, 7.685, 6.248], [4.266, 4.482, 11.856], [8.198, 4.75, 6.557], [9.816, 9.944, 7.561], [5.176, 10.099, 6.919], [4.969, 8.501, 7.141], [7.59, 0.715, 6.453], [3.474, 8.439, 15.037], [7.1, 6.407, 10.082], [8.616, 7.689, 7.685], [5.334, 3.464, 11.224], [1.15, 1.589, 12.128], [0.128, 7.058, 10.872], [2.608, 6.528, 8.816], [7.756, 3.812, 10.569], [9.007, 10.452, 6.236], [0.304, 1.991, 16.832], [3.055, 4.735, 10.819], [7.802, 0.159, 10.219], [4.233, 0.078, 9.761], [3.49, 7.952, 6.697], [5.26, 7.461, 12.616], [0.669, 5.653, 10.223], [9.296, 0.689, 9.892], [3.894, 9.594, 16.09], [8.546, 9.016, 5.484], [9.465, 10.285, 14.913], [6.987, 0.029, 8.836], [0.841, 7.789, 7.34], [8.214, 6.169, 5.714], [1.482, 3.083, 6.11], [0.963, 7.4, 12.232], [2.829, 3.044, 14.293], [6.249, 7.796, 6.403], [5.566, 3.624, 7.358], [2.106, 5.198, 9.608], [6.876, 7.424, 12.573], [1.444, 0.527, 9.247], [2.477, 4.132, 6.878], [10.492, 2.224, 8.053], [1.551, 2.459, 13.459], [4.93, 8.399, 11.34], [2.641, 8.925, 10.25], [4.737, 5.954, 12.353], [5.664, 2.043, 7.671], [4.088, 3.887, 6.73], [4.992, 8.235, 8.73], [2.642, 0.086, 10.222], [6.736, 4.058, 6.31], [6.996, 2.985, 13.155], [9.41, 3.754, 6.127], [3.42, 0.415, 22.502], [8.954, 0.475, 20.44], [2.007, 5.672, 22.987], [2.831, 2.375, 17.728], [3.114, 6.928, 15.666], [8.628, 2.174, 24.466], [8.63, 9.169, 24.468], [2.234, 5.658, 20.886], [0.892, 0.423, 22.702], [6.144, 3.924, 22.702], [0.57, 9.173, 24.514], [6.351, 5.557, 19.223], [9.924, 0.422, 24.094], [0.014, 3.874, 18.739], [0.611, 5.852, 16.982], [2.009, 9.172, 22.987], [7.842, 9.164, 16.958], [8.629, 5.674, 24.469], [10.101, 2.17, 20.586], [8.999, 3.834, 20.414], [7.734, 0.644, 18.764], [10.349, 0.454, 18.851], [7.517, 5.671, 20.902], [8.297, 2.504, 15.97], [3.628, 7.328, 20.366], [6.26, 2.185, 19.026], [8.672, 7.417, 22.509], [3.378, 9.17, 24.46], [8.672, 0.418, 22.511], [0.57, 2.173, 24.515], [0.98, 9.136, 19.118], [2.305, 9.168, 20.866], [0.951, 5.748, 19.156], [6.144, 0.425, 22.701], [3.419, 3.919, 22.504], [0.891, 3.922, 22.699], [4.672, 7.422, 24.089], [10.177, 7.392, 18.886], [7.26, 9.173, 22.994], [2.006, 2.173, 22.986], [7.55, 9.2, 20.753], [5.818, 2.172, 24.515], [4.801, 8.952, 20.257], [5.095, 3.943, 18.727], [7.523, 2.152, 20.844], [4.671, 0.421, 24.087], [9.924, 3.922, 24.093], [1.148, 2.066, 18.85], [2.285, 2.264, 20.631], [0.893, 7.422, 22.701], [6.145, 7.424, 22.704], [3.687, 3.893, 20.361], [4.672, 3.922, 24.088], [5.818, 5.672, 24.516], [4.876, 6.649, 18.236], [3.955, 0.974, 16.91], [4.818, 2.124, 20.501], [7.258, 2.173, 22.994], [3.377, 2.17, 24.457], [3.379, 5.674, 24.458], [0.572, 5.671, 24.513], [9.924, 7.421, 24.093], [10.086, 7.46, 14.797], [8.836, 7.423, 20.455], [3.421, 7.418, 22.502], [4.843, 5.657, 20.637], [2.636, 4.658, 18.701], [8.669, 3.921, 22.511], [7.259, 5.673, 22.996], [5.818, 9.174, 24.515], [3.729, 0.255, 20.326], [0.169, 9.142, 17.126], [10.006, 5.627, 20.606], [6.322, 2.945, 15.117], [7.537, 7.242, 18.86], [5.368, 4.7, 15.841], [6.5, 9.214, 18.805], [0.152, 0.413, 12.465], [3.771, 3.792, 13.22], [1.292, 6.303, 14.32], [10.33, 4.703, 14.466], [7.07, 1.285, 11.138], [5.037, 0.393, 18.691], [9.935, 3.998, 16.257], [9.336, 7.45, 16.75], [3.784, 5.206, 16.915], [2.413, 0.136, 18.756], [9.171, 0.448, 16.709], [2.332, 4.243, 15.313], [7.626, 3.881, 18.894], [3.807, 2.0, 15.076], [0.216, 9.164, 13.502], [5.766, 1.894, 16.936], [2.229, 7.451, 18.902], [8.425, 5.595, 16.549], [10.067, 9.174, 20.6]]}, "structure_after_r2SCAN": {"cell_angstrom": [10.5, 10.5, 30.0], "elements": "O O O Si O O Si O O Si Si Si O O Si Si O Si O Si O Si Si Si O O Si O Si O O O Si Si O O Si O O Si O O Si O O O O O O O O O O Si O Si Si O O Si O O O O O O O O Si O O O O Hf Hf O O O O O O O O Hf Hf O O Hf O O O Hf O O O O Hf Hf O O O O Hf O Hf O O O Hf O Hf Hf O O O O O Hf Hf Hf O O O Hf Hf O O Hf O Hf O O O Hf O Hf O O O O Hf O Hf O O Lu O O Lu O O Lu O O O Pa Pa Pa O Pa O O O Lu O O O O", "tags": "011011110011110001000010000011011101011110111101000011001110011110001010212112212221211212111111112222111222212212111221122122111222221121122211111111111111111111111111", "positions_angstrom": [[9.99, 1.163, 5.681], [1.976, 8.754, 14.103], [4.581, 7.956, 13.824], [6.334, 0.602, 7.471], [10.358, 8.166, 9.643], [9.206, 7.09, 11.601], [6.72, 2.854, 11.585], [2.564, 0.924, 11.547], [8.33, 4.993, 8.174], [7.31, 4.896, 9.438], [0.116, 1.463, 9.463], [4.283, 8.947, 9.971], [7.777, 9.139, 10.814], [0.506, 2.354, 10.791], [10.016, 8.405, 8.062], [2.273, 7.023, 7.291], [2.165, 5.665, 6.393], [7.708, 7.535, 11.17], [5.89, 4.426, 8.757], [10.462, 2.546, 6.47], [2.137, 4.033, 8.462], [7.879, 7.685, 6.248], [4.14, 4.462, 11.801], [8.198, 4.75, 6.557], [9.816, 9.944, 7.561], [5.176, 10.099, 6.919], [4.969, 8.501, 7.141], [7.59, 0.715, 6.453], [3.321, 8.281, 14.81], [7.202, 6.419, 10.08], [8.616, 7.689, 7.685], [5.152, 3.331, 11.289], [1.092, 1.463, 12.054], [0.116, 6.988, 10.765], [2.608, 6.528, 8.816], [7.645, 3.818, 10.604], [9.007, 10.452, 6.236], [0.264, 1.453, 16.465], [2.901, 4.736, 10.813], [7.776, 0.18, 10.229], [4.232, 0.086, 9.72], [3.49, 7.952, 6.697], [5.259, 7.393, 12.497], [0.493, 5.585, 10.008], [9.265, 0.682, 9.864], [3.851, 9.312, 15.929], [8.546, 9.016, 5.484], [9.148, 9.883, 14.538], [6.987, 0.029, 8.836], [0.841, 7.789, 7.34], [8.214, 6.169, 5.714], [1.482, 3.083, 6.11], [1.11, 7.147, 12.048], [2.742, 2.892, 14.146], [6.249, 7.796, 6.403], [5.566, 3.624, 7.358], [2.019, 5.205, 9.558], [6.873, 7.377, 12.568], [1.427, 0.505, 9.218], [2.477, 4.132, 6.878], [10.492, 2.224, 8.053], [1.421, 2.288, 13.422], [4.985, 8.407, 11.285], [2.655, 8.929, 10.243], [4.802, 5.893, 12.131], [5.664, 2.043, 7.671], [4.088, 3.887, 6.73], [4.992, 8.235, 8.73], [2.645, 0.084, 10.175], [6.736, 4.058, 6.31], [6.913, 3.06, 13.148], [9.41, 3.754, 6.127], [3.209, -0.057, 22.089], [8.742, -0.017, 20.018], [1.797, 5.2, 22.574], [2.763, 1.876, 17.464], [2.906, 6.734, 15.324], [8.418, 1.702, 24.054], [8.419, 8.697, 24.055], [2.012, 5.209, 20.467], [0.682, -0.049, 22.289], [5.933, 3.452, 22.289], [0.36, 8.701, 24.101], [6.154, 5.126, 18.909], [9.713, -0.05, 23.681], [-0.121, 3.406, 18.309], [0.381, 5.458, 16.595], [1.798, 8.7, 22.574], [7.715, 8.613, 16.564], [8.418, 5.202, 24.056], [9.916, 1.676, 20.159], [8.838, 3.346, 20.009], [7.544, 0.165, 18.329], [10.129, -0.036, 18.431], [7.313, 5.245, 20.511], [8.424, 2.086, 15.646], [3.453, 6.914, 19.946], [6.103, 1.767, 18.674], [8.461, 6.945, 22.096], [3.168, 8.698, 24.047], [8.461, -0.054, 22.098], [0.359, 1.701, 24.102], [0.769, 8.653, 18.702], [2.078, 8.621, 20.454], [0.736, 5.273, 18.783], [5.934, -0.047, 22.288], [3.208, 3.447, 22.091], [0.68, 3.45, 22.286], [4.461, 6.95, 23.676], [9.989, 6.913, 18.484], [7.049, 8.701, 22.582], [1.796, 1.701, 22.574], [7.338, 8.703, 20.31], [5.607, 1.7, 24.102], [4.596, 8.575, 19.892], [4.92, 3.547, 18.409], [7.35, 1.676, 20.434], [4.46, -0.051, 23.674], [9.713, 3.45, 23.68], [0.991, 1.542, 18.472], [2.09, 1.838, 20.256], [0.683, 6.95, 22.288], [5.934, 6.952, 22.291], [3.489, 3.444, 19.965], [4.461, 3.45, 23.675], [5.608, 5.2, 24.103], [4.707, 6.477, 18.098], [3.983, 0.77, 16.491], [4.63, 1.689, 20.139], [7.048, 1.701, 22.581], [3.166, 1.698, 24.044], [3.168, 5.202, 24.046], [0.361, 5.199, 24.1], [9.713, 6.949, 23.68], [10.011, 7.1, 14.495], [8.638, 6.962, 20.039], [3.21, 6.946, 22.089], [4.63, 5.213, 20.309], [2.469, 4.242, 18.284], [8.458, 3.449, 22.098], [7.048, 5.201, 22.583], [5.608, 8.702, 24.102], [3.555, -0.144, 19.926], [-0.092, 8.668, 16.734], [9.797, 5.146, 20.214], [6.613, 3.13, 15.169], [7.404, 6.716, 18.386], [5.24, 4.627, 15.819], [6.25, 8.718, 18.372], [0.16, 0.213, 12.313], [3.405, 4.016, 13.178], [1.213, 5.98, 13.961], [10.348, 4.377, 14.025], [7.029, 1.292, 11.155], [4.898, 0.019, 18.294], [10.113, 3.472, 15.77], [9.112, 6.937, 16.341], [3.566, 5.135, 16.719], [2.159, -0.318, 18.469], [8.996, 0.003, 16.362], [2.173, 3.897, 15.332], [7.451, 3.471, 18.526], [3.755, 1.786, 14.709], [0.088, 8.894, 13.257], [5.773, 1.708, 16.609], [2.068, 6.956, 18.414], [8.325, 4.878, 15.996], [9.862, 8.699, 20.194]]}, "run_times": ["melt and quench of 2 cells with the learned potential PET-MAD, 64 runs (168 atoms): 2,762 to 5,632 s each on 4 vCPUs (AMD EPYC, Intel Xeon).", "r²SCAN relaxation, 128 runs (168 atoms): 359 to 2,607 s each on 16 vCPUs (AMD EPYC, Intel Xeon).", "HSE06 single point, 4 runs (168 atoms): 468 to 1,078 s each on 16 vCPUs (AMD EPYC, Intel Xeon)."]}